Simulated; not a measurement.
{"formula": "AlH3", "space_group": "Cmcm", "property": "orbital make-up of the electronic states", "method": {"name": "r²SCAN, with Löwdin's projections of the states", "program": "our DFT code", "known_error": "In our tests on 61 crystals, our DFT code and VASP agreed within 0.05 eV on a centre and 1 point on a share nine times in ten, but another choice of orbitals often changes a share by 10 to 60% of itself, and typically moves a centre by 0.1 eV, or by 0.3 for an early metal's d and 0.7 for a metal's p."}, "notes": ["Our DFT code projects the states on free atoms' orbitals, made orthogonal by Löwdin's method, and our own script averages over energy, so counts and shares are approximate.", "A shell's centre is the mean energy of the middle 80% of its filled states, over all its element's atoms, and its marks are the means around their 10% and 90% points. Its count includes its share of the bonds, so a formally empty shell has one too.", "Energies are from the valence-band top, and states are counted down to −12 eV, or −17 for Al 3p. A shell may have gaps between its marks, so its centre is a mean and needn't be a level. Weight in a distant band can pull a mark far out, and the centre too.", "The shares of the highest filled and the lowest empty state are means over any states that are degenerate with them. Those within 0.3 eV can differ, since a flatter band nearby can outweigh that state.", "The remaining notes are on the crystal's structure and ground state.", "The gap in r²SCAN is typically 20 to 30% too narrow, by our tests."], "caution": "Some of these results are doubtful; see the notes after them.", "values": {"filled_shells": {"Al 3p": {"electrons_per_atom": 1.6, "centre_eV": -3.41, "lower_mark_eV": -6.5, "upper_mark_eV": -1.3}, "H 1s": {"electrons_per_atom": 1.2, "centre_eV": -2.99, "lower_mark_eV": -6.9, "upper_mark_eV": -0.6}}, "shares_within_0.3_eV_of_the_valence_band_top_percent": {"H 1s": 94, "Al 3p": 4, "the rest": 2}, "shares_within_0.3_eV_of_the_conduction_band_bottom_percent": {"Al 3p": 28, "H 1s": 3, "the rest": 69}, "shares_of_the_highest_filled_state_percent": {"H 1s": 98, "the rest": 2}, "shares_of_the_lowest_empty_state_percent": {"Al 3p": 28, "H 1s": 2, "the rest": 71}}, "structure": {"cell": {"a": 6.475, "b": 11.053, "c": 6.55}, "sites": [["Al", "4a", 0, 0, 0], ["Al", "8d", 0.25, 0.25, 0], ["H", "4c", 0, 0.0436, 0.25], ["H", "8f", 0, 0.2858, 0.0554], ["H", "8g", 0.2064, 0.7143, 0.25], ["H", "16h", 0.1907, 0.1024, 0.5499]], "relaxed_in": "r²SCAN", "starting_structure": "a calculated one from the Materials Project"}, "ground_state": {"method": "r²SCAN", "program": "our DFT code", "energy_above_hull_meV_per_atom": 0, "magnetic_order": "none"}, "notes_on_the_results": {"notes": ["The rest of the states lies in shells that aren't named, such as most elements' outer s, or in no orbital, as between the atoms. At the conduction-band bottom it is so large that the named shells are a poor description."]}, "run_times": {"this_property": ["Our DFT code, r²SCAN single point with density of states (24 atoms, 100 k-points, 900-point k-mesh for the density of states): 13 s on 16 vCPUs (AMD EPYC)."]}}